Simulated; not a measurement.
{"material": "A stack of MoSe₂, WSe₂ and WSe₂, from the bottom, stacked as AbA BaB AcA", "series": ["A stack of MoSe₂, WSe₂ and WSe₂, from the bottom: the stacking changes"], "method": "Plane-wave PAW DFT in VASP, with static nuclei and a dipole correction, for a free-standing stack. It's relaxed in r²SCAN+rVV10 at 380 eV and 12×12 k-points, and again in each of rev-vdW-DF2, optB86b-vdW and LDA, on that method's own lattice. The layers are strained to one lattice, at which their tensions cancel, so there is no moiré. HSE06-D3(BJ) gives single points on the r²SCAN+rVV10 structures, at 350 eV and 9×9 k-points. Levels are generalised Kohn–Sham ones, on the mesh and the lines of symmetry, or for HSE06 on its mesh and at the main method's edges and valleys. Spin–orbit coupling is left out unless it's named, and starts with spin were tried in r²SCAN+rVV10. Each layer's type of structure is assumed, and it may never have been made in that form. The stacking is chosen, and keeps its threefold symmetry. It needn't be the lowest. The FFT grids are set by hand, so that compared runs share them, and VASP warns wherever one is under its accurate size.", "definitions": "A stacking's letters are its planes' sites from the bottom, with capitals for the anions and a space between layers. Two layers are parallel if the sites run the same way from the first plane of each to its second. The binding energy is against the layers alone on the same lattice, per area of one interface, and a spacing is between the facing planes of atoms. The potential's step is the electrostatic potential in the vacuum above less that below, and so is positive where the dipole points up. An electron's vacuum level is that much higher below than above. The polarisation is the dipole per area, which is ε₀ times the step. The moved electrons are those that cross the middle of a gap as the layers are put together.", "known_errors": ["Against measurements, r²SCAN+rVV10's mean absolute error, as a share of their mean, is 16% for the steps of BN's and four dichalcogenides' parallel stacks of 2 to 6 layers (chiefly Wang et al., arXiv:2108.07659, and Cao et al., arXiv:2407.20303; 14 values, mostly too low; 18% in changes between like cases, with 13 of 16 the right way; mark met); 0.3% for hexagonal layers' lattice constants, against their bulk crystals' (11 values, mostly too high; 2.2% in changes between like cases, with 53 of 53 the right way; mark met); 1.6% for the distances between layers' middles, against their bulk crystals' (13 values, mostly too high; 3.4% in changes between like cases, with 67 of 67 the right way; mark met). The marks are our own, and were set beforehand.", "r²SCAN+rVV10's steps are 10% off measured ones in bilayers and 20% in thicker stacks, for BN and dichalcogenides. It puts MoS₂'s above those of WS₂, MoSe₂ and WSe₂, where the one study of all four puts it lowest.", "The LDA has no long-range dispersion. Its binding energies in an early sample of bilayers differ from r²SCAN+rVV10's by 34% (144 cases, mostly below, and 50% at worst).", "Band edges and gaps weren't checked against measurements. These methods' gaps, HSE06's included, are usually under a free layer's quasiparticle gap."], "layers": [{"layer": "MoSe₂", "structure": "trigonal prismatic (H)", "r²SCAN+rVV10": {"own_lattice_constant_A": 3.302, "strain_percent": 0.02, "size_of_its_own_step_V": 0.0}}, {"layer": "WSe₂", "structure": "trigonal prismatic (H)", "r²SCAN+rVV10": {"own_lattice_constant_A": 3.303, "strain_percent": -0.01, "size_of_its_own_step_V": 0.0}}], "each_layer_against_the_one_below": ["antiparallel", "parallel"], "lattice_constant_A": {"r²SCAN+rVV10": 3.303, "rev-vdW-DF2": 3.297, "optB86b-vdW": 3.295, "LDA": 3.25}, "binding_energy_meV_per_A2": {"r²SCAN+rVV10": 21.86, "LDA": 12.98}, "spacings_from_the_bottom_A": {"r²SCAN+rVV10": [3.26, 3.281], "rev-vdW-DF2": [3.167, 3.185], "optB86b-vdW": [3.179, 3.199], "LDA": [3.059, 3.088]}, "potential's_step_mV": {"r²SCAN+rVV10": -12.5, "rev-vdW-DF2": -13.0, "optB86b-vdW": -10.7, "LDA": -20.2, "HSE06-D3(BJ)": -16.4}, "methods_agree_on_its_sign": "yes", "polarisation_pC_per_m": {"r²SCAN+rVV10": -0.111, "rev-vdW-DF2": -0.115, "optB86b-vdW": -0.095, "LDA": -0.179, "HSE06-D3(BJ)": -0.145}, "electrons_moved_up_across_each_gap_1e12_per_cm2": {"r²SCAN+rVV10": [-1.15, 1.48]}, "gap_eV": {"r²SCAN+rVV10": 1.163, "rev-vdW-DF2": 1.05, "rev-vdW-DF2 with spin–orbit coupling": 0.902, "optB86b-vdW": 1.075, "LDA": 0.989, "HSE06": 1.53}, "valence_and_conduction_edges_against_the_vacuum_above_eV": {"r²SCAN+rVV10": [-5.178, -4.014], "rev-vdW-DF2": [-5.191, -4.142], "rev-vdW-DF2 with spin–orbit coupling": [-5.083, -4.181], "optB86b-vdW": [-5.154, -4.079], "LDA": [-5.181, -4.192], "HSE06": [-5.356, -3.825]}, "their_places": {"r²SCAN+rVV10": ["Γ, with 12%, 59% and 29% on the layers from the bottom", "K, with 100%, 0% and 0% on the layers from the bottom"], "rev-vdW-DF2 with spin–orbit coupling": ["K, with 0%, 1% and 99% on the layers from the bottom", "0.56 of the way from Γ to K, with 46%, 43% and 11% on the layers from the bottom"], "HSE06": ["Γ, with 12%, 59% and 30% on the layers from the bottom", "K, with 100%, 0% and 0% on the layers from the bottom"]}, "r²SCAN+rVV10_structure": {"cell_A": [[2.8604, -1.6514, 0.0], [2.8604, 1.6514, 0.0], [0.0, 0.0, 31.0]], "fractional_positions": {"Se": "0.0000 0.0000 0.2334; 0.0000 0.0000 0.3406; 0.3333 0.3333 0.4458; 0.3333 0.3333 0.5534; 0.0000 0.0000 0.6592; 0.0000 0.0000 0.7668", "Mo": "0.3333 0.3333 0.2870", "W": "0.0000 0.0000 0.4996; 0.6667 0.6667 0.7130"}}, "run_times": ["r²SCAN+rVV10 relaxation in VASP, 8 runs (3 atoms): 38 to 112 s each on 8 vCPUs (AMD EPYC).", "r²SCAN+rVV10 relaxation in VASP, 5 runs (3 to 9 atoms): 89 to 628 s each on 16 vCPUs (AMD EPYC, Intel Xeon).", "r²SCAN+rVV10 single point and bands in VASP (9 atoms): 276 s on 16 vCPUs (AMD EPYC).", "rev-vdW-DF2 relaxation in VASP, 11 runs (3 to 9 atoms): 27 to 373 s each on 8 vCPUs (AMD EPYC, Intel Xeon).", "rev-vdW-DF2 single point and bands in VASP (9 atoms): 202 s on 16 vCPUs (AMD EPYC).", "rev-vdW-DF2 single point and bands with spin–orbit coupling in VASP (9 atoms): 702 s on 32 vCPUs (AMD EPYC).", "optB86b-vdW relaxation in VASP, 11 runs (3 to 9 atoms): 34 to 437 s each on 8 vCPUs (AMD EPYC, Intel Xeon).", "optB86b-vdW single point and bands in VASP (9 atoms): 150 s on 16 vCPUs (AMD EPYC).", "LDA relaxation in VASP, 11 runs (3 to 9 atoms): 19 to 258 s each on 8 vCPUs (AMD EPYC).", "LDA single point and bands in VASP (9 atoms): 160 s on 16 vCPUs (AMD EPYC).", "r²SCAN+rVV10 single points with spin in VASP (9 atoms): 390 s on 16 vCPUs (AMD EPYC).", "r²SCAN+rVV10 single points of the layers, together and alone, in VASP (9 atoms): 510 s on 16 vCPUs (AMD EPYC).", "HSE06-D3(BJ) single point in VASP (9 atoms): 3,552 s on 32 vCPUs (AMD EPYC)."]}